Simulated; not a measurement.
{"material": "amorphous ErPrO₃ on AlGaAs₂", "family": "amorphous insulators on silicon, germanium and other cubic channels", "design": {"channel": "AlGaAs2", "host": "Pr", "guest": "Er", "share": 0.5, "nitrogen": 0}, "what": "one periodic stack of amorphous ErPrO₃ and AlGaAs₂(001), with two interfaces", "formula": "Al24Er24Ga24Pr24As40O84", "method": "A stack is periodic, with two abrupt interfaces on AlGaAs₂(001), and has no native oxide, interlayer, hydrogen or fixed charge. Both of the channel's faces end in Al and Ga. The insulator has just enough extra anions to take the electrons of the faces' cut bonds. The channel is an unstrained, ordered cell of eight atoms, and not a random alloy. The insulator was melted and quenched between the faces by the learned potential PET-MAD, with every mass set to 25 u, under restraints that keep the channel whole, its back bonds free of anions, the anions apart and the film unpolarised. Then r²SCAN relaxed it for up to about eight steps at one k-point, with the channel's inner planes held, and lined up the two sides by the potentials at their atoms. The insulator's edges are medians over 6 cells of the glass alone, which PET-MAD quenched and r²SCAN relaxed. They are from PBE0 with 1/ε∞ of exact exchange, in one snapshot of PET-MAD's zero-point and 300 K vibrations. The channel's edges are HSE06's at r²SCAN's lattice, with the valence edge raised as spin–orbit coupling raises r²SCAN's. The code is our DFT code, but for the channel's lattice and spin–orbit shift and the glass's ε∞, which are VASP's.", "check_against_measurements": {"summary": "This method failed its check, against internal photoemission from one group on 12 channels and photoemission from seven groups on silicon. Between channels, a change in the insulator's conduction edge over the channel's valence edge was 0.68 eV off (root mean square), where 0.5 was allowed and predicting no change gives 0.70. A change of insulator was 0.69 eV off for electrons, against 0.64, and 0.87 for holes, against 0.92. Without silica, both were about twice as far off as predicting no change. Against internal photoemission, the conduction edges of insulators other than silica lay 0.5 eV too low on silicon, on average, and 0.5 eV too high on germanium. Barriers for holes were 0.7 eV too high on average, and Al₂O₃'s and HfO₂'s on silicon 0.9 to 2.3 eV too high. Nine of the alloy channels weren't compared, SiGe among them. The channel's gap, which the barrier for electrons subtracts, is unchecked, as are the density, the permittivity and the bonds.", "properties": {}}, "known_limit": "Where our DFT code holds a lanthanide's 4f shell in the core, it uses pslibrary's PAW files with an added f projector. That projector was set by agreement with VASP, so a repeat in VASP isn't wholly independent.", "caveats": ["The potential feels no long-range field, and it sets where the ions near the interface end up, and so the interface's dipole. Melting eight pairs again in r²SCAN moved their mean barriers by up to 0.7 eV, and the standard errors leave that out.", "A stack has a gap if r²SCAN gives it over 0.3 eV at its one k-point. The others are averaged in, and the mean is unsound if they are the majority.", "The learned potential treated Er as Y. DFT has Er with its 4f shell in the core, so the edges leave out any 4f levels.", "The learned potential treated Pr as La. DFT has Pr with its 4f shell in the core, so the edges leave out any 4f levels.", "By our own rule, a cell is partly crystallised if its cations' strongest Bragg peak is over half a perfect crystal's. Glassy ones have 0.15 to 0.4 of it, and some lie between.", "The hybrid's gaps of these glasses can miss those of real films by about 2 eV either way. Silica's is 9.9 eV against a measured 8.9 (Afanas'ev and Stesmans, 2000)."], "this_stack": {"electron_barrier_ev": 0.877, "hole_barrier_ev": 2.578, "r2scan_gap_at_one_k_point_ev": 1.984}, "mean_of_all_stacks": {"electron_barrier_ev": 1.055, "hole_barrier_ev": 2.4, "percent_with_a_gap": 100.0}, "partly_crystallised": false, "strongest_bragg_peak_of_the_cations": 0.399, "mean_atom_of_the_channel_faces": {"bonds_to_insulator_anions": 2.062, "bonds_to_insulator_cations": 0.0, "bonds_along_the_face": 0.0, "share_with_under_four_bonds": 0.0}, "largest_force_left_ev_angstrom": 0.58, "quench_ps": 13.8, "structure_from_learned_potential": {"lattice_angstrom": [[11.347, 0.0, 0.0], [0.0, 11.347, 0.0], [0.0, 0.0, 32.54]], "sites_fractional": [["Al", 0.9501, 0.9845, 0.4493], ["Ga", 0.2593, 0.2664, 0.4353], ["Al", 0.0337, 0.5181, 0.4347], ["Ga", 0.2358, 0.7292, 0.4331], ["Al", 0.5282, 0.0141, 0.4367], ["Ga", 0.7311, 0.2308, 0.4346], ["Al", 0.4777, 0.4618, 0.4413], ["Ga", 0.7639, 0.7656, 0.4272], ["As", 0.128, 0.3751, 0.3896], ["As", 0.3778, 0.1223, 0.396], ["As", 0.1159, 0.8843, 0.4007], ["As", 0.3845, 0.6184, 0.3944], ["As", 0.6226, 0.3748, 0.3935], ["As", 0.8797, 0.1234, 0.3948], ["As", 0.6222, 0.8771, 0.3888], ["As", 0.8839, 0.6222, 0.3914], ["Al", 0.0007, 0.2489, 0.3489], ["Ga", 0.2472, 0.9991, 0.3518], ["Al", 0.0052, 0.7564, 0.3498], ["Ga", 0.2544, 0.5018, 0.3483], ["Al", 0.4982, 0.2478, 0.3492], ["Ga", 0.7529, 0.0033, 0.3481], ["Al", 0.4979, 0.7466, 0.3483], ["Ga", 0.7509, 0.5007, 0.3486], ["As", 0.1246, 0.125, 0.3051], ["As", 0.3754, 0.375, 0.3051], ["As", 0.1246, 0.625, 0.3051], ["As", 0.3754, 0.875, 0.3051], ["As", 0.6246, 0.125, 0.3051], ["As", 0.8754, 0.375, 0.3051], ["As", 0.6246, 0.625, 0.3051], ["As", 0.8754, 0.875, 0.3051], ["Al", 0.0, 0.0, 0.2615], ["Ga", 0.25, 0.25, 0.2615], ["Al", 0.0, 0.5, 0.2615], ["Ga", 0.25, 0.75, 0.2615], ["Al", 0.5, 0.0, 0.2615], ["Ga", 0.75, 0.25, 0.2615], ["Al", 0.5, 0.5, 0.2615], ["Ga", 0.75, 0.75, 0.2615], ["As", 0.1246, 0.375, 0.2179], ["As", 0.3754, 0.125, 0.2179], ["As", 0.1246, 0.875, 0.2179], ["As", 0.3754, 0.625, 0.2179], ["As", 0.6246, 0.375, 0.2179], ["As", 0.8754, 0.125, 0.2179], ["As", 0.6246, 0.875, 0.2179], ["As", 0.8754, 0.625, 0.2179], ["Al", 0.0, 0.25, 0.1744], ["Ga", 0.25, 0.0, 0.1744], ["Al", 0.0, 0.75, 0.1744], ["Ga", 0.25, 0.5, 0.1744], ["Al", 0.5, 0.25, 0.1744], ["Ga", 0.75, 0.0, 0.1744], ["Al", 0.5, 0.75, 0.1744], ["Ga", 0.75, 0.5, 0.1744], ["As", 0.1246, 0.125, 0.1308], ["As", 0.3754, 0.375, 0.1308], ["As", 0.1246, 0.625, 0.1308], ["As", 0.3754, 0.875, 0.1308], ["As", 0.6246, 0.125, 0.1308], ["As", 0.8754, 0.375, 0.1308], ["As", 0.6246, 0.625, 0.1308], ["As", 0.8754, 0.875, 0.1308], ["Al", 0.0056, 0.9988, 0.0867], ["Ga", 0.2513, 0.245, 0.0864], ["Al", 0.0036, 0.5008, 0.0875], ["Ga", 0.2569, 0.7403, 0.0868], ["Al", 0.4982, 0.0032, 0.0854], ["Ga", 0.7502, 0.2516, 0.0851], ["Al", 0.5025, 0.5004, 0.0836], ["Ga", 0.7479, 0.7514, 0.0875], ["As", 0.1308, 0.3776, 0.0444], ["As", 0.3658, 0.1233, 0.0379], ["As", 0.1272, 0.8609, 0.0441], ["As", 0.3782, 0.6245, 0.0387], ["As", 0.6273, 0.3751, 0.0339], ["As", 0.8949, 0.139, 0.0428], ["As", 0.6168, 0.8684, 0.0445], ["As", 0.8882, 0.6332, 0.0438], ["Al", 0.009, 0.289, 0.9923], ["Ga", 0.2501, 0.9649, 0.9966], ["Al", 0.9908, 0.7708, 0.9942], ["Ga", 0.2635, 0.4776, 0.9959], ["Al", 0.4601, 0.2661, 0.9898], ["Ga", 0.7724, 0.9844, 0.0148], ["Al", 0.4662, 0.7564, 0.9839], ["Ga", 0.7881, 0.4986, 0.9994], ["Pr", 0.7744, 0.6161, 0.8107], ["Pr", 0.5377, 0.3595, 0.5458], ["Er", 0.2966, 0.9067, 0.7974], ["O", 0.9664, 0.7145, 0.8113], ["O", 0.3725, 0.2592, 0.6272], ["O", 0.5628, 0.8695, 0.7088], ["O", 0.8019, 0.9727, 0.5751], ["O", 0.4773, 0.6643, 0.6618], ["O", 0.3137, 0.7686, 0.4808], ["O", 0.5412, 0.1836, 0.9552], ["O", 0.669, 0.9475, 0.8915], ["O", 0.3391, 0.0297, 0.6611], ["O", 0.6412, 0.8114, 0.5395], ["Er", 0.5445, 0.9897, 0.9428], ["Er", 0.1921, 0.7483, 0.5814], ["Er", 0.0308, 0.7867, 0.8688], ["Pr", 0.1113, 0.2068, 0.7944], ["O", 0.9598, 0.0577, 0.4963], ["O", 0.8041, 0.3521, 0.5832], ["O", 0.1517, 0.9717, 0.9497], ["Pr", 0.7206, 0.9678, 0.6482], ["O", 0.6677, 0.184, 0.8326], ["Pr", 0.0027, 0.0033, 0.5835], ["O", 0.86, 0.3006, 0.6932], ["Pr", 0.4651, 0.1942, 0.8265], ["O", 0.2612, 0.09, 0.8196], ["O", 0.5659, 0.4698, 0.6033], ["O", 0.4385, 0.3882, 0.7004], ["Er", 0.807, 0.3236, 0.851], ["O", 0.2197, 0.5061, 0.6848], ["O", 0.6016, 0.141, 0.6474], ["O", 0.2293, 0.7613, 0.6466], ["O", 0.775, 0.2946, 0.4848], ["O", 0.8916, 0.8881, 0.9863], ["Er", 0.7282, 0.244, 0.9486], ["Pr", 0.2721, 0.5391, 0.5133], ["Pr", 0.9172, 0.8573, 0.752], ["O", 0.5735, 0.1612, 0.5566], ["O", 0.3224, 0.1084, 0.5523], ["O", 0.549, 0.5025, 0.4874], ["O", 0.3841, 0.7526, 0.8304], ["Er", 0.3992, 0.8504, 0.6718], ["O", 0.1578, 0.3646, 0.847], ["O", 0.787, 0.9963, 0.7182], ["O", 0.1342, 0.6213, 0.8763], ["O", 0.9209, 0.9308, 0.8915], ["Pr", 0.5634, 0.8484, 0.845], ["O", 0.7932, 0.6986, 0.7453], ["O", 0.4205, 0.9485, 0.8908], ["O", 0.6786, 0.3698, 0.9011], ["O", 0.3613, 0.2288, 0.8856], ["Er", 0.2238, 0.2485, 0.58], ["Pr", 0.5765, 0.6976, 0.599], ["O", 0.0567, 0.3149, 0.5506], ["O", 0.5193, 0.8987, 0.6177], ["O", 0.4058, 0.6763, 0.5523], ["O", 0.0189, 0.0602, 0.7467], ["O", 0.5939, 0.7964, 0.9549], ["O", 0.4203, 0.6495, 0.9472], ["O", 0.3574, 0.3801, 0.4589], ["O", 0.7794, 0.4173, 0.7889], ["O", 0.4743, 0.9839, 0.7977], ["Pr", 0.379, 0.4735, 0.6388], ["O", 0.668, 0.6769, 0.8705], ["O", 0.9298, 0.5389, 0.6399], ["O", 0.9895, 0.7757, 0.5824], ["O", 0.2399, 0.5785, 0.7732], ["O", 0.9158, 0.494, 0.8622], ["Pr", 0.916, 0.4919, 0.7098], ["Pr", 0.7753, 0.7933, 0.9298], ["Pr", 0.2677, 0.996, 0.4986], ["Pr", 0.6018, 0.3964, 0.7498], ["O", 0.8936, 0.3823, 0.9734], ["O", 0.1403, 0.6097, 0.4547], ["Er", 0.2758, 0.3949, 0.8996], ["O", 0.0631, 0.4005, 0.7618], ["Pr", 0.6782, 0.0349, 0.5227], ["O", 0.7016, 0.4959, 0.6964], ["O", 0.572, 0.5996, 0.7732], ["O", 0.7381, 0.7544, 0.6482], ["O", 0.775, 0.58, 0.9493], ["O", 0.636, 0.1109, 0.4534], ["O", 0.3741, 0.3778, 0.9681], ["O", 0.829, 0.5766, 0.5367], ["O", 0.8567, 0.8664, 0.46], ["O", 0.3988, 0.5272, 0.874], ["O", 0.344, 0.3993, 0.5583], ["Er", 0.1947, 0.6833, 0.7103], ["O", 0.9608, 0.9366, 0.6517], ["Er", 0.7671, 0.4968, 0.4811], ["Pr", 0.1363, 0.0549, 0.6847], ["O", 0.164, 0.4858, 0.9494], ["Er", 0.9544, 0.4728, 0.5763], ["Er", 0.9326, 0.7388, 0.6451], ["O", 0.1718, 0.1909, 0.4747], ["Er", 0.4063, 0.5694, 0.8078], ["O", 0.6045, 0.1812, 0.743], ["Er", 0.4523, 0.0813, 0.6032], ["Er", 0.9907, 0.2561, 0.4936], ["Er", 0.6229, 0.9889, 0.7549], ["Er", 0.9603, 0.0478, 0.945], ["O", 0.2689, 0.8553, 0.7323], ["O", 0.7457, 0.9177, 0.8028], ["O", 0.6976, 0.6834, 0.47], ["O", 0.3829, 0.8876, 0.975], ["Pr", 0.4336, 0.1843, 0.6951], ["O", 0.9949, 0.7158, 0.9426], ["O", 0.1139, 0.1357, 0.6211], ["Pr", 0.8414, 0.7745, 0.5294], ["O", 0.1672, 0.9119, 0.5484], ["Pr", 0.8411, 0.1799, 0.7465], ["Pr", 0.3041, 0.7268, 0.898], ["Pr", 0.2504, 0.0596, 0.8929], ["Er", 0.6358, 0.6796, 0.7071], ["Er", 0.5091, 0.7467, 0.4959], ["O", 0.0653, 0.2057, 0.9533], ["O", 0.239, 0.2084, 0.7269], ["Er", 0.2597, 0.4024, 0.7379], ["O", 0.9573, 0.444, 0.4724], ["O", 0.0105, 0.708, 0.7079], ["Pr", 0.5812, 0.5405, 0.9174], ["O", 0.8492, 0.1804, 0.9027], ["O", 0.1379, 0.574, 0.5613], ["O", 0.9149, 0.1825, 0.8165], ["O", 0.4178, 0.3755, 0.7881], ["O", 0.4899, 0.945, 0.4831], ["Er", 0.7991, 0.0479, 0.8536], ["Pr", 0.7136, 0.3413, 0.6401], ["Er", 0.081, 0.5197, 0.8192], ["O", 0.1847, 0.8794, 0.8558], ["O", 0.7408, 0.0455, 0.9626], ["Er", 0.9852, 0.5271, 0.9254]]}, "structure_after_r2scan": {"lattice_angstrom": [[11.347, 0.0, 0.0], [0.0, 11.347, 0.0], [0.0, 0.0, 32.54]], "sites_fractional": [["Al", 0.9409, 0.9836, 0.4516], ["Ga", 0.2574, 0.2621, 0.4371], ["Al", 0.0202, 0.516, 0.4354], ["Ga", 0.2271, 0.7261, 0.4359], ["Al", 0.5255, 0.0101, 0.4408], ["Ga", 0.726, 0.2271, 0.4351], ["Al", 0.4742, 0.4526, 0.4451], ["Ga", 0.7604, 0.7584, 0.4308], ["As", 0.1252, 0.3731, 0.3917], ["As", 0.3792, 0.1211, 0.3971], ["As", 0.112, 0.8832, 0.4021], ["As", 0.3818, 0.6164, 0.398], ["As", 0.6182, 0.3724, 0.3948], ["As", 0.8747, 0.1202, 0.3955], ["As", 0.6216, 0.8749, 0.3919], ["As", 0.8802, 0.6241, 0.3911], ["Al", 0.9992, 0.247, 0.3496], ["Ga", 0.2462, 0.9982, 0.3526], ["Al", 0.0038, 0.7558, 0.3501], ["Ga", 0.2531, 0.5002, 0.3498], ["Al", 0.4972, 0.246, 0.3495], ["Ga", 0.7496, 0.9997, 0.3487], ["Al", 0.4967, 0.7448, 0.3502], ["Ga", 0.7485, 0.4994, 0.3493], ["As", 0.1246, 0.125, 0.3051], ["As", 0.3754, 0.375, 0.3051], ["As", 0.1246, 0.625, 0.3051], ["As", 0.3754, 0.875, 0.3051], ["As", 0.6246, 0.125, 0.3051], ["As", 0.8754, 0.375, 0.3051], ["As", 0.6246, 0.625, 0.3051], ["As", 0.8754, 0.875, 0.3051], ["Al", 0.0, 0.0, 0.2615], ["Ga", 0.25, 0.25, 0.2615], ["Al", 0.0, 0.5, 0.2615], ["Ga", 0.25, 0.75, 0.2615], ["Al", 0.5, 0.0, 0.2615], ["Ga", 0.75, 0.25, 0.2615], ["Al", 0.5, 0.5, 0.2615], ["Ga", 0.75, 0.75, 0.2615], ["As", 0.1246, 0.375, 0.2179], ["As", 0.3754, 0.125, 0.2179], ["As", 0.1246, 0.875, 0.2179], ["As", 0.3754, 0.625, 0.2179], ["As", 0.6246, 0.375, 0.2179], ["As", 0.8754, 0.125, 0.2179], ["As", 0.6246, 0.875, 0.2179], ["As", 0.8754, 0.625, 0.2179], ["Al", 0.0, 0.25, 0.1744], ["Ga", 0.25, 0.0, 0.1744], ["Al", 0.0, 0.75, 0.1744], ["Ga", 0.25, 0.5, 0.1744], ["Al", 0.5, 0.25, 0.1744], ["Ga", 0.75, 0.0, 0.1744], ["Al", 0.5, 0.75, 0.1744], ["Ga", 0.75, 0.5, 0.1744], ["As", 0.1246, 0.125, 0.1308], ["As", 0.3754, 0.375, 0.1308], ["As", 0.1246, 0.625, 0.1308], ["As", 0.3754, 0.875, 0.1308], ["As", 0.6246, 0.125, 0.1308], ["As", 0.8754, 0.375, 0.1308], ["As", 0.6246, 0.625, 0.1308], ["As", 0.8754, 0.875, 0.1308], ["Al", 0.004, 0.9986, 0.0858], ["Ga", 0.2477, 0.2484, 0.0852], ["Al", 0.0029, 0.5017, 0.0861], ["Ga", 0.2536, 0.7421, 0.0854], ["Al", 0.496, 0.0046, 0.0846], ["Ga", 0.747, 0.2519, 0.0853], ["Al", 0.4988, 0.5031, 0.0828], ["Ga", 0.7457, 0.7533, 0.0872], ["As", 0.1253, 0.3778, 0.0413], ["As", 0.3603, 0.1247, 0.0372], ["As", 0.1192, 0.8582, 0.0418], ["As", 0.3744, 0.6271, 0.0364], ["As", 0.62, 0.3732, 0.0357], ["As", 0.8877, 0.1367, 0.0434], ["As", 0.6127, 0.867, 0.0442], ["As", 0.8817, 0.6319, 0.043], ["Al", 0.9884, 0.2853, 0.9932], ["Ga", 0.2408, 0.9696, 0.9951], ["Al", 0.9782, 0.7655, 0.9915], ["Ga", 0.2625, 0.4767, 0.9922], ["Al", 0.4609, 0.2671, 0.9897], ["Ga", 0.766, 0.9829, 0.0123], ["Al", 0.4567, 0.7655, 0.9806], ["Ga", 0.7732, 0.4992, 0.9994], ["Pr", 0.7591, 0.6014, 0.8093], ["Pr", 0.4781, 0.3409, 0.5437], ["Er", 0.2821, 0.8891, 0.7959], ["O", 0.94, 0.7192, 0.8107], ["O", 0.3656, 0.2464, 0.6261], ["O", 0.5444, 0.85, 0.7074], ["O", 0.7878, 0.9675, 0.5743], ["O", 0.4583, 0.6496, 0.6605], ["O", 0.2954, 0.7611, 0.486], ["O", 0.5429, 0.1856, 0.9551], ["O", 0.6635, 0.942, 0.8901], ["O", 0.3288, 0.0158, 0.6598], ["O", 0.624, 0.7853, 0.5439], ["Er", 0.5412, 0.9942, 0.9385], ["Er", 0.1681, 0.7507, 0.582], ["Er", 0.0153, 0.7791, 0.8667], ["Pr", 0.095, 0.1907, 0.7907], ["O", 0.9406, 0.0672, 0.4976], ["O", 0.8147, 0.3236, 0.5842], ["O", 0.1373, 0.9769, 0.9494], ["Pr", 0.6999, 0.9476, 0.6464], ["O", 0.651, 0.1704, 0.8324], ["Pr", 0.9904, 0.997, 0.5872], ["O", 0.8205, 0.2925, 0.6934], ["Pr", 0.4486, 0.177, 0.8211], ["O", 0.24, 0.0696, 0.8175], ["O", 0.5488, 0.4518, 0.5986], ["O", 0.4141, 0.3765, 0.7007], ["Er", 0.7906, 0.3106, 0.8473], ["O", 0.2021, 0.4989, 0.684], ["O", 0.5856, 0.1234, 0.6497], ["O", 0.2093, 0.7577, 0.6463], ["O", 0.777, 0.2803, 0.4874], ["O", 0.8803, 0.8829, 0.9825], ["Er", 0.7255, 0.245, 0.9447], ["Pr", 0.2516, 0.5456, 0.5155], ["Pr", 0.8954, 0.8417, 0.75], ["O", 0.5779, 0.1762, 0.5652], ["O", 0.33, 0.127, 0.5501], ["O", 0.5541, 0.4737, 0.4907], ["O", 0.3742, 0.7373, 0.8278], ["Er", 0.3878, 0.8367, 0.6684], ["O", 0.1475, 0.3557, 0.845], ["O", 0.7635, 0.9796, 0.7162], ["O", 0.1087, 0.6092, 0.8733], ["O", 0.911, 0.9251, 0.8884], ["Pr", 0.5507, 0.8434, 0.8435], ["O", 0.7813, 0.6668, 0.7412], ["O", 0.4198, 0.9473, 0.8878], ["O", 0.6727, 0.3656, 0.8979], ["O", 0.35, 0.2128, 0.8831], ["Er", 0.2087, 0.2371, 0.5835], ["Pr", 0.5664, 0.6698, 0.5988], ["O", 0.0541, 0.3095, 0.5495], ["O", 0.5056, 0.8865, 0.6177], ["O", 0.4, 0.6598, 0.5508], ["O", 0.0012, 0.0421, 0.7457], ["O", 0.5864, 0.8138, 0.9554], ["O", 0.4156, 0.6559, 0.9444], ["O", 0.3526, 0.3738, 0.4657], ["O", 0.756, 0.4052, 0.7876], ["O", 0.4546, 0.9682, 0.7945], ["Pr", 0.3626, 0.4641, 0.6389], ["O", 0.653, 0.6692, 0.8689], ["O", 0.9241, 0.5349, 0.6395], ["O", 0.9773, 0.7809, 0.5838], ["O", 0.2256, 0.5645, 0.7719], ["O", 0.9041, 0.4806, 0.8581], ["Pr", 0.8864, 0.4821, 0.7075], ["Pr", 0.761, 0.7837, 0.9269], ["Pr", 0.2648, 0.9973, 0.5005], ["Pr", 0.5857, 0.3831, 0.7459], ["O", 0.8776, 0.3839, 0.9727], ["O", 0.1305, 0.6036, 0.4557], ["Er", 0.2695, 0.3756, 0.896], ["O", 0.0451, 0.3893, 0.7602], ["Pr", 0.7178, 0.1009, 0.5258], ["O", 0.6731, 0.4837, 0.6901], ["O", 0.5551, 0.5852, 0.7698], ["O", 0.7266, 0.7376, 0.6478], ["O", 0.7348, 0.5828, 0.9524], ["O", 0.6318, 0.108, 0.4584], ["O", 0.3755, 0.3774, 0.9658], ["O", 0.8174, 0.5696, 0.5433], ["O", 0.8545, 0.8607, 0.4639], ["O", 0.3805, 0.5144, 0.8711], ["O", 0.3006, 0.4044, 0.567], ["Er", 0.1781, 0.6748, 0.7082], ["O", 0.949, 0.926, 0.6539], ["Er", 0.7541, 0.4878, 0.4897], ["Pr", 0.1264, 0.0273, 0.686], ["O", 0.1669, 0.4839, 0.9439], ["Er", 0.946, 0.4628, 0.5781], ["Er", 0.9197, 0.7297, 0.645], ["O", 0.1659, 0.1792, 0.474], ["Er", 0.3932, 0.5536, 0.8045], ["O", 0.5748, 0.1656, 0.7442], ["Er", 0.4477, 0.0732, 0.6035], ["Er", 0.9933, 0.2574, 0.4923], ["Er", 0.6005, 0.9738, 0.7516], ["Er", 0.9442, 0.0438, 0.9412], ["O", 0.2497, 0.8456, 0.7309], ["O", 0.7201, 0.907, 0.8], ["O", 0.6932, 0.672, 0.4726], ["O", 0.3767, 0.8997, 0.9736], ["Pr", 0.4119, 0.1738, 0.6945], ["O", 0.9775, 0.7012, 0.9403], ["O", 0.1031, 0.1274, 0.6243], ["Pr", 0.8184, 0.7733, 0.532], ["O", 0.162, 0.9211, 0.5529], ["Pr", 0.821, 0.1605, 0.7437], ["Pr", 0.2884, 0.699, 0.8923], ["Pr", 0.2444, 0.0384, 0.8904], ["Er", 0.6177, 0.6629, 0.7058], ["Er", 0.4965, 0.7483, 0.4991], ["O", 0.036, 0.2057, 0.9521], ["O", 0.2192, 0.1969, 0.7274], ["Er", 0.2397, 0.3934, 0.7356], ["O", 0.9421, 0.441, 0.4727], ["O", 0.9975, 0.7037, 0.7069], ["Pr", 0.5656, 0.5311, 0.9147], ["O", 0.8349, 0.172, 0.8978], ["O", 0.1117, 0.5827, 0.5604], ["O", 0.8963, 0.1717, 0.8127], ["O", 0.4052, 0.3626, 0.7875], ["O", 0.467, 0.9376, 0.4835], ["Er", 0.7852, 0.038, 0.8505], ["Pr", 0.6866, 0.3175, 0.6339], ["Er", 0.0672, 0.501, 0.8165], ["O", 0.177, 0.858, 0.8561], ["O", 0.7398, 0.0514, 0.9611], ["Er", 0.99, 0.517, 0.9197]]}, "definitions": "The barrier for holes is the channel's valence edge less the insulator's, and that for electrons is the insulator's conduction edge less the channel's. By our own rule, the glass's valence edge passes over one filled level for every 20 anions, which in oxides usually puts it 0.2 to 0.7 eV under the highest, and with nitrogen can put it further. Its conduction edge passes over up to as many empty levels that are spread over fewer than ten atoms.", "run_times": ["r²SCAN and HSE06 on the channel's crystal in our DFT code (8 atoms): 41 s on 16 vCPUs (AMD EPYC).", "melt, quench and vibrations of the glass with PET-MAD, 6 runs (95 atoms): 761 to 2,011 s each on 4 vCPUs (AMD EPYC, Intel Xeon).", "r²SCAN relaxation of the glass in our DFT code, 6 runs (95 atoms): 134 to 705 s each on 16 vCPUs (AMD EPYC, Intel Xeon).", "levels of the glass in our DFT code, once with HSE06 and twice with dielectric-dependent PBE0, 6 runs (95 atoms): 256 to 646 s each on 16 vCPUs (AMD EPYC, Intel Xeon).", "melt and quench of the insulator on the channel with PET-MAD, 10 runs (220 atoms): 600 to 1,286 s each on 16 vCPUs (AMD EPYC, Intel Xeon).", "r²SCAN relaxation of the stack in our DFT code, 10 runs (220 atoms): 329 to 765 s each on 16 vCPUs (AMD EPYC, Intel Xeon)."]}